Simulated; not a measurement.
{"formula": "In2AlSb3", "space_group": "I-4m2", "property": "a calculation that gave no result", "of": {"calculation": "the electrons' response", "settings": {"functional": "hse06"}}, "method": {"name": "the electrons' response in HSE06, for the crystal as relaxed in r²SCAN+rVV10", "program": "dft"}, "notes": ["The remaining notes are on the crystal's structure and ground state.", "Without spin–orbit coupling, a narrow gap in r²SCAN+rVV10 of a compound of Sb, Te, Hg or Tl can be too wide as well as too narrow.", "With spin–orbit coupling a gap in r²SCAN+rVV10 is usually too narrow, so it needn't be nearer the real one than the gap without."], "structure": {"cell": {"a": 4.519, "c": 19.212}, "sites": [["In", "4e", 0, 0, 0.3365], ["Al", "2a", 0, 0, 0], ["Sb", "2c", 0, 0.5, 0.25], ["Sb", "4f", 0, 0.5, 0.5761]], "relaxed_in": "r²SCAN+rVV10", "starting_structure": "a calculated one, made by putting other elements into a structure from the Materials Project or the Crystallography Open Database and relaxing it with the learned potential PET-OMat"}, "ground_state": {"method": "r²SCAN+rVV10", "program": "dft", "energy_above_hull_meV_per_atom": 8, "magnetic_order": "none"}, "notes_on_the_results": {"notes": ["It was stopped before it finished."]}, "run_times": {"this_calculation": ["HSE06 single point (6 atoms, 75 k-points): 44 s on 16 vCPUs (AMD EPYC).", "HSE06 DFPT permittivity and Born charges with their ground state (6 atoms, 75 k-points): 17 min on 16 vCPUs (Intel Xeon).", "HSE06 DFPT permittivity and Born charges with their ground state, unfinished (6 atoms, 243 k-points): 5.0 h on 16 vCPUs (AMD EPYC).", "Together these used 85 vCPU-hours."]}}